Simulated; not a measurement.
{"formula": "Ti4AlC2Se", "space_group": "P-6m2", "property": "optical response and colour of a metal", "method": {"name": "r²SCAN", "program": "dft", "known_error": "In our tests on 21 metals, its reflectance near 633 nm missed the measured one by 4 percentage points in the median, but by 19 to 28 in copper, TiN and AuAl₂, and in an earlier test by 38 in VN."}, "notes": ["The spectrum is that of independent particles, without local fields or spin–orbit coupling. The free electrons' damping isn't calculated, but taken as 0.1 eV. The transitions between bands are smeared by 0.1 eV, and their lifetimes, which would smooth peaks and dips, are left out.", "A reflectance is a flat surface's at normal incidence, and the colour is that of its mirror reflection in daylight. They and ε are means over polarisations. The film is free-standing and has that mean ε, and the sunlight is AM1.5G. The sphere is far smaller than the wavelength, and a value for a range is a mean over photon energy. The dip is the lowest clear local minimum from 390 to 750 nm, and its place is only rough.", "The lowest plasmon is taken as the first energy at which ε₁ rises through zero with an ε₂ under 2, or under 5 if that zero is sharp. The strongest peak of energy loss can lie far higher. Over 8 eV ε₁ often grazes zero, so the plasmon can be many eV wide, and another zero could have counted. Its energy hasn't been tested against measurement."], "structure": {"cell": {"a": 3.161, "c": 12.654}, "sites": [["Ti", "2g", 0, 0, 0.3543], ["Ti", "2h", "1/3", "2/3", 0.1775], ["Al", "1a", 0, 0, 0], ["C", "2i", "2/3", "1/3", 0.2651], ["Se", "1d", "1/3", "2/3", 0.5]], "relaxed_in": "r²SCAN", "starting_structure": "a calculated one from the Open Quantum Materials Database"}, "values": {"unscreened_plasma_energy_of_free_electrons_eV": 2.84, "least_unscreened_plasma_energy_over_polarisations_eV": 1.91, "polarisation_of_plasmon_and_onset": "across c", "lowest_plasmon_eV": 20.08, "interband_onset_eV": null, "reflectance_percent": {"450 nm": 43, "550 nm": 45, "633 nm": 47, "650 nm": 47}, "permittivity_at_633_nm": {"ε1": 4.0, "ε2": 17}, "dip_in_reflectance": {"wavelength_nm": 410, "reflectance_percent": 40}, "interband_ε2": {"0.5 eV": 45, "0.75 eV": 47, "1 eV": 33, "1.25 eV": 28, "1.5 eV": 21, "2 eV": 17, "3 eV": 12, "5 eV": 12}, "colour_CIELAB": {"L*": 73, "a*": 0, "b*": 4, "C*": 4}, "sunlight_absorbed_by_an_opaque_piece_percent": 48, "daylight_through_a_10_nm_film_percent": 29, "width_of_hyperbolic_range_eV": 0.0, "absorption_of_a_small_sphere_in_water_um2_per_um3": {"400 to 700 nm": 15, "700 to 1350 nm": 5.6}, "mean_interband_ε2_from_800_to_2500_nm": 34}, "ground_state": {"method": "r²SCAN", "program": "dft", "energy_above_hull_meV_per_atom": 26, "magnetic_order": "none"}, "notes_on_the_results": {"notes": ["The free electrons' plasma energy is 2.84 eV (3.2 across c and 1.9 along c). The plasmon is given for light polarised across c, where the crystal conducts best. That polarisation's ε₁ first rises through zero at 0.47 eV, but with an ε₂ of 54 that is too damped to count as a plasmon. The lowest zero that is sharp, or has little loss, is the plasmon at 20.08 eV.", "For light polarised across c, the ε₂ of the transitions between bands is already over 1 at 0.3 eV, the lowest energy that is looked at, so no onset is given. A clear window, in which it stays under 1 just above the plasmon, is looked for only where the plasmon lies under 5 eV.", "At 633 nm, depending on the polarisation, it reflects 44% across c and 52% along c, a contrast of 8 points.", "The absorption of a small sphere of it in water has no strong, clear peak between 0.5 and 5 eV, but rises to 40 μm² per μm³ by 5 eV. The sphere's plasmon needs ε₁ near −3.5 and a small ε₂.", "From 1.13 eV to 1.80 eV, ε₁ is negative for one polarisation and positive for another, and that is the widest of several such stretches. But to count as hyperbolic it has to be larger in size than ε₂ in both, and no such range is 0.05 eV wide. Within that stretch it comes nearest at 1.52 eV, where ε is −5.9 + 21i across c and 14 + 22i along c."]}, "run_times": {"this_property": ["r²SCAN single point with independent-particle optics (8 atoms, 784 k-points, 93 bands, k·p interpolation between the k-points): 51 s on 4 vCPUs (AMD EPYC)."]}}